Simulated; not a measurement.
{"formula": "Ba3Al2Ge2", "space_group": "Immm", "property": "optical response and colour of a metal", "method": {"name": "r²SCAN", "program": "dft", "known_error": "In our tests on 21 metals, its reflectance near 633 nm missed the measured one by 4 percentage points in the median, but by 19 to 28 in copper, TiN and AuAl₂, and in an earlier test by 38 in VN."}, "notes": ["The spectrum is that of independent particles, without local fields or spin–orbit coupling. The free electrons' damping isn't calculated, but taken as 0.1 eV. The transitions between bands are smeared by 0.1 eV, and their lifetimes, which would smooth peaks and dips, are left out.", "A reflectance is a flat surface's at normal incidence, and the colour is that of its mirror reflection in daylight. They and ε are means over polarisations. The film is free-standing and has that mean ε, and the sunlight is AM1.5G. The sphere is far smaller than the wavelength, and a value for a range is a mean over photon energy.", "The lowest plasmon is taken as the first energy at which ε₁ rises through zero with an ε₂ under 2, or under 5 if that zero is sharp. The strongest peak of energy loss can lie far higher."], "structure": {"cell": {"a": 4.349, "b": 5.166, "c": 20.011}, "sites": [["Ba", "2a", 0, 0, 0], ["Ba", "4j", 0.5, 0, 0.1839], ["Al", "4i", 0, 0, 0.4353], ["Ge", "4j", 0.5, 0, 0.3651]], "relaxed_in": "r²SCAN", "starting_structure": "a calculated one from the Materials Project"}, "values": {"unscreened_plasma_energy_of_free_electrons_eV": 2.03, "least_unscreened_plasma_energy_over_polarisations_eV": 0.59, "polarisation_of_plasmon_and_onset": "along a", "lowest_plasmon_eV": 0.63, "interband_onset_eV": null, "width_of_clear_window_above_plasmon_eV": 0.0, "reflectance_percent": {"450 nm": 45, "550 nm": 41, "633 nm": 42, "650 nm": 43}, "permittivity_at_633_nm": {"ε1": 8.0, "ε2": 15}, "interband_ε2": {"0.5 eV": 5.8, "0.75 eV": 7.0, "1 eV": 11, "1.25 eV": 10, "1.5 eV": 12, "2 eV": 14, "3 eV": 13, "5 eV": 5.7}, "colour_CIELAB": {"L*": 70, "a*": 2, "b*": -4, "C*": 5}, "sunlight_absorbed_by_an_opaque_piece_percent": 59, "daylight_through_a_10_nm_film_percent": 32, "width_of_hyperbolic_range_eV": 0.26, "absorption_of_a_small_sphere_in_water_um2_per_um3": {"400 to 700 nm": 13, "700 to 1350 nm": 4.3}, "mean_interband_ε2_from_800_to_2500_nm": 9.3}, "ground_state": {"method": "r²SCAN", "program": "dft", "energy_above_hull_meV_per_atom": 0, "magnetic_order": "none"}, "notes_on_the_results": {"notes": ["The free electrons' plasma energy is 2.03 eV (2.9 along a, 2.0 along b and 0.6 along c). The plasmon is given for light polarised along a, where the crystal conducts best. With the transitions between bands, the lowest plasmon lies at 0.63 eV, where that polarisation's ε₁ rises through zero and ε₂, with the free electrons' part, is 4.4. With such a loss a zero counts only if its width is under a fifth of its energy, and this one's is 0.12 eV, which depends on the assumed damping. By axis, the lowest plasmons are: 0.63 eV along a, none under 8 eV (a zero at 0.61 eV is too damped) along b and none under 8 eV along c.", "Up to 8 eV, the mean ε₂ of the transitions between bands has a local peak of 15 at 2.8 eV. For light polarised along a, the ε₂ of the transitions between bands is already over 1 at 0.3 eV, the lowest energy that is looked at, so no onset is given. It is over 1 at the plasmon, so no clear window, in which it would stay under 1, opens there.", "At 633 nm, by axis, ε is 8.7 + 18i along a, 6.9 + 9.5i along b and 8.6 + 16i along c. Depending on the polarisation, it reflects 47% along a, 35% along b and 45% along c, a contrast of 11 points by the unrounded values.", "Between 0.5 and 5 eV, a small sphere of it in water absorbs with its most prominent peak at 0.59 eV, where its cross-section for each volume is 7.6 μm² per μm³ and ε is −3.4 + 4.9i for the polarisation that absorbs most. By 5 eV that cross-section has risen further, to 95. The sphere's plasmon needs ε₁ near −3.5 and a small ε₂.", "From 0.3 eV, the lowest energy that is looked at, to 0.56 eV the crystal is hyperbolic: ε₁ is negative for one polarisation and positive for another, and in both larger in size than ε₂. The loss matters least at 0.34 eV, where ε is −46 + 20i along a, −19 + 21i along b and 26 + 7.3i along c. Its upper end is set by the negative ε₁, where ε is −5.2 + 5.3i along a."]}, "run_times": {"this_property": ["r²SCAN single point with independent-particle optics (7 atoms, 320 k-points, 76 empty bands): 12 min on 4 vCPUs (AMD EPYC)."]}}